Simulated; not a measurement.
{"formula": "Tl3AsS4", "space_group": "Pnma", "property": "an insulator's optical gap, which is its quasiparticle gap less the exciton's binding", "method": {"name": "G₀W₀ with the Wannier–Mott model, starting from the crystal as relaxed in r²SCAN+rVV10", "program": "dft", "as_run": ["Optical gap by G₀W₀, with the Wannier–Mott model in place of the Bethe–Salpeter equation, in the DFT code, from r²SCAN's states on its structure from r²SCAN+rVV10. Spin–orbit coupling, phonons and the ions' screening are left out."], "by_quantity": ["optical gap: G₀W₀ and the Wannier–Mott model, for the lowest exciton, which may be dark or indirect; with the binding by the Wannier–Mott model"], "in_general": "The lowest singlet exciton's binding energy is taken off G₀W₀'s gap from r²SCAN, which copper can make 1 eV too low. Spin–orbit coupling, phonons and the ions' screening are left out. The result missed 45 measured optical gaps above 3 eV by 0.4 eV on average, against HSE06's 0.8. It was 0.3 eV too high in d⁰ and f⁰ oxides under 5 eV, probably partly because our basis is incomplete, and averaged 0.3 too low above 5 eV. The DFT code calculates the quasiparticle levels and solves the equation. Our own scripts extrapolate both in k-points and basis, subtract the binding from the gap, and use the Wannier–Mott formula for an exciton that is too wide.", "caveats": ["No parameter was fitted to measurement, but r²SCAN is G₀W₀'s usual start here because it came nearest to measured gaps in tests, which may have included this crystal."]}, "notes": ["Optical gap by G₀W₀, with the Wannier–Mott model in place of the Bethe–Salpeter equation, in the DFT code, from r²SCAN's states on its structure from r²SCAN+rVV10. Spin–orbit coupling, phonons and the ions' screening are left out."], "caution": "Some of these results are doubtful; see the notes after them.", "structure": {"cell": {"a": 8.889, "b": 10.781, "c": 9.083}, "sites": [["Tl", "4c", 0.1121, 0.25, 0.1098], ["Tl", "8d", 0.0633, 0.5485, 0.3045], ["As", "4c", 0.2187, 0.25, 0.5271], ["S", "4c", 0.1936, 0.25, 0.7674], ["S", "4c", 0.494, 0.25, 0.0674], ["S", "8d", 0.1565, 0.5854, 0.9644]], "relaxed_in": "r²SCAN+rVV10", "starting_structure": "a measured one from the Crystallography Open Database"}, "values": {"optical_gap_by_G₀W₀_and_the_Wannier–Mott_model_in_eV": "2.47 (with the binding by the Wannier–Mott model)", "energy_of_the_lowest_direct_exciton_by_G₀W₀_and_the_Wannier–Mott_model_in_eV": 2.51, "excess_of_the_least_direct_gap_over_the_band_gap_by_G₀W₀_before_the_exciton_in_eV": 0.04, "binding_energy_of_the_exciton_that_the_optical_gap_counts_in_eV": "0.12 (by the Wannier–Mott model)", "band_gap_by_G₀W₀_before_the_exciton_in_eV": 2.59, "is_found_to_have_a_dark_or_weak_lowest_exciton_with_no_bright_line_within_0.4_eV_(counted_as_no_if_its_brightness_isn't_calculated)": false}, "notes_on_the_results": {"notes": ["Band gap by G₀W₀: 2.59 eV, indirect, from the zone-boundary point k = (0, 0, 0.5) to a point near k = (0, 0, 0.17). At their nearest, the two edges' k-points lie 0.23 Å⁻¹ apart. The least direct gap is 2.63 eV, at a point near k = (0, 0, 0.17). Other k-points, in another valley or along a flat band, lie so near an edge in energy that whether the gap is direct is too close to tell. Taken at face value, the valence band is 0.06 eV lower at Γ than at the zone-boundary point k = (0, 0, 0.5). Here k is in the reciprocal axes of the conventional cell.", "The exciton is too wide for the equation's k-meshes, so its binding there isn't settled. The Wannier–Mott model stands in, with r²SCAN's masses and an electronic permittivity of 6.98 by perturbation theory. It gives a binding energy of 0.12 eV. These bands suit that model poorly, so the value is rough. The exciton's brightness isn't calculated.", "Optical gap: 2.47 eV, with a numerical error of about 0.08 eV. The binding energy is taken off the band gap, which lies a little under the least direct one.", "Spin–orbit coupling narrows r²SCAN's gap by 0.09 eV, which isn't included."], "on_the_method": {"caveats": ["The exciton is too wide for the equation's k-meshes, so its binding there isn't settled. The Wannier–Mott model stands in, with r²SCAN's masses and an electronic permittivity of 6.98 by perturbation theory. It gives a binding energy of 0.12 eV. These bands suit that model poorly, so the value is rough."], "uncertainty_of_the_calculation": {"optical gap": "0.08 eV"}}}, "run_times": {"this_calculation": ["G₀W₀@r²SCAN quasiparticle energies with their ground state, 3 runs (32 atoms): from 20 s (1 k-point, 2,331 bands, 105 eV screening cutoff) to 2.7 min (1 k-point, 4,393 bands, 165 eV screening cutoff) on 16 vCPUs, summing to 4.4 min.", "G₀W₀@r²SCAN quasiparticle energies with their ground state, 2 runs (32 atoms): 62 s (2×2×2 k-mesh, 2,132 bands, 100 eV screening cutoff) and 2.0 min (1 k-point, 8,490 bands, 260 eV screening cutoff) on 60 vCPUs (AMD EPYC).", "G₀W₀@r²SCAN quasiparticle energies with their ground state (32 atoms, 1 k-point, 2,132 bands, 100 eV screening cutoff): 51 s on 4 vCPUs (AMD EPYC).", "r²SCAN single point (32 atoms, 3×3×3 k-mesh): 26 s on 4 vCPUs (AMD EPYC).", "r²SCAN single point (32 atoms, 54 k-points): 10 s on 16 vCPUs (AMD EPYC).", "r²SCAN single point with band energies, 7 runs (32 atoms): from 7 s (3×3×3 k-mesh, bands at 3 k-points) to 34 s (3×3×3 k-mesh, bands at 49 k-points) on 16 vCPUs, summing to 2.5 min.", "r²SCAN DFPT permittivity and Born charges with their ground state (32 atoms, 36 k-points, 504-point k-mesh for the field's response in a reduced basis): 16 min on 32 vCPUs (AMD EPYC).", "BSE@r²SCAN singlet and triplet excitons with their ground state and RPA screening, 4 runs (32 atoms, 18 valence and 8 conduction bands, 699 empty bands in the screening, 50 eV screening cutoff): from 1.7 min (8 k-points) to 7.0 min (24 k-points) on 16 vCPUs (AMD EPYC), summing to 14 min.", "r²SCAN+SOC single point with band energies (32 atoms, 3×3×3 k-mesh, with a search for the band edges over many further k-points): 48 s on 16 vCPUs (AMD EPYC).", "Together these used 18 vCPU-hours."]}}